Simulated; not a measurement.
{"series": "Wet etching by water, with 3 further water molecules: Ge(OH)–GeH₃, with SiH₃ or GeH₃ on the centre", "what_changes": "the number of GeH₃ groups on the centre", "about": "These values are gathered from the members' own records, and the series may have further members that aren't given here. A pair of members is compared in the methods that have both. The methods disagree on it if two put it in opposite orders, each by more than any stated margin, and it's otherwise too close to tell if one is within that margin. Signs are counted likewise. A percentage is null where the mean size is within the margin. Agreement between methods doesn't show that they're right.", "quantities": [{"quantity": "the free-energy barrier at 25 °C, in kJ/mol, as the largest rise from the separate reactants, their complex or an intermediate", "methods_and_checks": ["Each cluster is a free molecule, whose name gives the bond that breaks after a dash, or as atoms 1 and 2 of its SMILES, and one step's rate isn't a film's etch rate. The functionals' values are def2-TZVPD single points by PySCF 2.15.1, in SMD water unless another continuum is named, on B3LYP-D4's structures, which a learned potential proposed, and with B3LYP-D4's vibrations. Any CCSD(T) is Psi4 1.11's DLPNO, with MP2's correction to the basis limit and ωB97M-V's solvation. The separate reactants are the cluster alone, and the etchant with its waters, each at 1 mol/L but for water, which is pure. Every method's barrier is along the path whose top is the lowest found by ωB97M-V, though it may start from a minimum beside that path, and every method's highest free energy is on that same path, which needn't be the lowest by the other methods. These calculations missed their check against measurements. ωB97M-V's barriers are 13 kJ/mol (17%) off on average for molecules in water, and order 49 of 53 clearly different pairs rightly, but its differences are about as far off as the measured ones are large. Against films' etch rates it's 27 kJ/mol (30%) off for Si, Ge and their compounds, and 44 (54%) too low for metals' oxides. It orders only 24 of 35 clear pairs of films rightly, and wrongly makes nitride faster than silica in dilute HF, and Ge slower than Si in H₂O₂."], "members": [{"member": "Ge(SiH₃)₂(OH)–GeH₃", "note": "Associative. Its record lists a doubt.", "ωB97M-V": 145.2, "PBE0-D3(BJ)": 141.4, "r²SCAN-D4": 135.9, "LC-ωPBE-D3(BJ)": 158.8, "ωB97M-V in C-PCM": 152.9}, {"member": "Ge(GeH₃)(SiH₃)(OH)–GeH₃", "note": "Direct.", "ωB97M-V": 144.9, "PBE0-D3(BJ)": 143.1, "r²SCAN-D4": 140.4, "LC-ωPBE-D3(BJ)": 158.0, "ωB97M-V in C-PCM": 148.7}, {"member": "Ge(GeH₃)₂(OH)–GeH₃", "note": "Direct. Its record lists a doubt.", "ωB97M-V": 142.4, "PBE0-D3(BJ)": 145.5, "r²SCAN-D4": 141.9, "LC-ωPBE-D3(BJ)": 160.1, "ωB97M-V in C-PCM": 156.5}], "agreement": {"margin": 4.0, "all methods": {"on_each_member's_sign": {"agree": 3, "disagree": 0}, "on_each_pair's_order": {"agree": 0, "disagree": 1, "too_close_to_tell": 2}}, "PBE0-D3(BJ) against ωB97M-V": {"on_each_member's_sign": {"agree": 3, "disagree": 0}, "on_each_pair's_order": {"agree": 0, "disagree": 0, "too_close_to_tell": 3}, "mean_difference": -0.833, "mean_absolute_difference_as_percent_of_the_mean_size": 2.0, "mean_absolute_difference_in_changes_between_members_as_percent_of_their_mean_size": null}, "r²SCAN-D4 against ωB97M-V": {"on_each_member's_sign": {"agree": 3, "disagree": 0}, "on_each_pair's_order": {"agree": 0, "disagree": 0, "too_close_to_tell": 3}, "mean_difference": -4.77, "mean_absolute_difference_as_percent_of_the_mean_size": 3.3, "mean_absolute_difference_in_changes_between_members_as_percent_of_their_mean_size": null}, "LC-ωPBE-D3(BJ) against ωB97M-V": {"on_each_member's_sign": {"agree": 3, "disagree": 0}, "on_each_pair's_order": {"agree": 0, "disagree": 0, "too_close_to_tell": 3}, "mean_difference": 14.8, "mean_absolute_difference_as_percent_of_the_mean_size": 10.3, "mean_absolute_difference_in_changes_between_members_as_percent_of_their_mean_size": null}, "ωB97M-V in C-PCM against ωB97M-V": {"on_each_member's_sign": {"agree": 3, "disagree": 0}, "on_each_pair's_order": {"agree": 0, "disagree": 0, "too_close_to_tell": 3}, "mean_difference": 8.53, "mean_absolute_difference_as_percent_of_the_mean_size": 5.9, "mean_absolute_difference_in_changes_between_members_as_percent_of_their_mean_size": null}}}, {"quantity": "the path's highest free energy above the separate reactants at 25 °C, in kJ/mol", "methods_and_checks": ["Each cluster is a free molecule, whose name gives the bond that breaks after a dash, or as atoms 1 and 2 of its SMILES, and one step's rate isn't a film's etch rate. The functionals' values are def2-TZVPD single points by PySCF 2.15.1, in SMD water unless another continuum is named, on B3LYP-D4's structures, which a learned potential proposed, and with B3LYP-D4's vibrations. Any CCSD(T) is Psi4 1.11's DLPNO, with MP2's correction to the basis limit and ωB97M-V's solvation. The separate reactants are the cluster alone, and the etchant with its waters, each at 1 mol/L but for water, which is pure. Every method's barrier is along the path whose top is the lowest found by ωB97M-V, though it may start from a minimum beside that path, and every method's highest free energy is on that same path, which needn't be the lowest by the other methods. These calculations missed their check against measurements. ωB97M-V's barriers are 13 kJ/mol (17%) off on average for molecules in water, and order 49 of 53 clearly different pairs rightly, but its differences are about as far off as the measured ones are large. Against films' etch rates it's 27 kJ/mol (30%) off for Si, Ge and their compounds, and 44 (54%) too low for metals' oxides. It orders only 24 of 35 clear pairs of films rightly, and wrongly makes nitride faster than silica in dilute HF, and Ge slower than Si in H₂O₂."], "members": [{"member": "Ge(SiH₃)₂(OH)–GeH₃", "ωB97M-V": 145.2, "PBE0-D3(BJ)": 141.4, "r²SCAN-D4": 135.9, "LC-ωPBE-D3(BJ)": 158.8, "ωB97M-V in C-PCM": 152.9}, {"member": "Ge(GeH₃)(SiH₃)(OH)–GeH₃", "ωB97M-V": 144.9, "PBE0-D3(BJ)": 143.1, "r²SCAN-D4": 140.4, "LC-ωPBE-D3(BJ)": 158.0, "ωB97M-V in C-PCM": 148.7}, {"member": "Ge(GeH₃)₂(OH)–GeH₃", "ωB97M-V": 142.4, "PBE0-D3(BJ)": 145.5, "r²SCAN-D4": 141.9, "LC-ωPBE-D3(BJ)": 160.1, "ωB97M-V in C-PCM": 156.5}], "agreement": {"margin": 4.0, "all methods": {"on_each_member's_sign": {"agree": 3, "disagree": 0}, "on_each_pair's_order": {"agree": 0, "disagree": 1, "too_close_to_tell": 2}}, "PBE0-D3(BJ) against ωB97M-V": {"on_each_member's_sign": {"agree": 3, "disagree": 0}, "on_each_pair's_order": {"agree": 0, "disagree": 0, "too_close_to_tell": 3}, "mean_difference": -0.833, "mean_absolute_difference_as_percent_of_the_mean_size": 2.0, "mean_absolute_difference_in_changes_between_members_as_percent_of_their_mean_size": null}, "r²SCAN-D4 against ωB97M-V": {"on_each_member's_sign": {"agree": 3, "disagree": 0}, "on_each_pair's_order": {"agree": 0, "disagree": 0, "too_close_to_tell": 3}, "mean_difference": -4.77, "mean_absolute_difference_as_percent_of_the_mean_size": 3.3, "mean_absolute_difference_in_changes_between_members_as_percent_of_their_mean_size": null}, "LC-ωPBE-D3(BJ) against ωB97M-V": {"on_each_member's_sign": {"agree": 3, "disagree": 0}, "on_each_pair's_order": {"agree": 0, "disagree": 0, "too_close_to_tell": 3}, "mean_difference": 14.8, "mean_absolute_difference_as_percent_of_the_mean_size": 10.3, "mean_absolute_difference_in_changes_between_members_as_percent_of_their_mean_size": null}, "ωB97M-V in C-PCM against ωB97M-V": {"on_each_member's_sign": {"agree": 3, "disagree": 0}, "on_each_pair's_order": {"agree": 0, "disagree": 0, "too_close_to_tell": 3}, "mean_difference": 8.53, "mean_absolute_difference_as_percent_of_the_mean_size": 5.9, "mean_absolute_difference_in_changes_between_members_as_percent_of_their_mean_size": null}}}, {"quantity": "the free energy of the whole reaction with the neutral reagent, between separate molecules with no explicit water at 25 °C, in kJ/mol", "methods_and_checks": ["Each cluster is a free molecule, whose name gives the bond that breaks after a dash, or as atoms 1 and 2 of its SMILES, and one step's rate isn't a film's etch rate. The functionals' values are def2-TZVPD single points by PySCF 2.15.1, in SMD water unless another continuum is named, on B3LYP-D4's structures, which a learned potential proposed, and with B3LYP-D4's vibrations. Any CCSD(T) is Psi4 1.11's DLPNO, with MP2's correction to the basis limit and ωB97M-V's solvation. The separate reactants are the cluster alone, and the etchant with its waters, each at 1 mol/L but for water, which is pure.", "Against eight measured equilibria, ωB97M-V's net reactions are 28 kJ/mol (109%) too favourable for the four in which HF replaces a borate's OH, and 6 (47%) off on average for the rest."], "members": [{"member": "Ge(SiH₃)₂(OH)–GeH₃", "ωB97M-V": -8.3, "PBE0-D3(BJ)": 5.2, "r²SCAN-D4": -6.6, "LC-ωPBE-D3(BJ)": -2.9, "CCSD(T)": -1.5, "ωB97M-V in C-PCM": -11.4}, {"member": "Ge(GeH₃)(SiH₃)(OH)–GeH₃", "ωB97M-V": -11.8, "PBE0-D3(BJ)": 1.7, "r²SCAN-D4": -10.1, "LC-ωPBE-D3(BJ)": -6.5, "CCSD(T)": -4.9, "ωB97M-V in C-PCM": -12.3}, {"member": "Ge(GeH₃)₂(OH)–GeH₃", "ωB97M-V": -13.0, "PBE0-D3(BJ)": 0.5, "r²SCAN-D4": -11.3, "LC-ωPBE-D3(BJ)": -7.6, "CCSD(T)": -5.7, "ωB97M-V in C-PCM": -12.5}], "agreement": {"margin": 4.0, "all methods": {"on_each_member's_sign": {"agree": 0, "disagree": 1, "too_close_to_tell": 2}, "on_each_pair's_order": {"agree": 0, "disagree": 0, "too_close_to_tell": 3}}, "PBE0-D3(BJ) against ωB97M-V": {"on_each_member's_sign": {"agree": 0, "disagree": 1, "too_close_to_tell": 2}, "on_each_pair's_order": {"agree": 1, "disagree": 0, "too_close_to_tell": 2}, "mean_difference": 13.5, "mean_absolute_difference_as_percent_of_the_mean_size": 122.4, "mean_absolute_difference_in_changes_between_members_as_percent_of_their_mean_size": null}, "r²SCAN-D4 against ωB97M-V": {"on_each_member's_sign": {"agree": 3, "disagree": 0}, "on_each_pair's_order": {"agree": 1, "disagree": 0, "too_close_to_tell": 2}, "mean_difference": 1.7, "mean_absolute_difference_as_percent_of_the_mean_size": 15.4, "mean_absolute_difference_in_changes_between_members_as_percent_of_their_mean_size": null}, "LC-ωPBE-D3(BJ) against ωB97M-V": {"on_each_member's_sign": {"agree": 2, "disagree": 0, "too_close_to_tell": 1}, "on_each_pair's_order": {"agree": 1, "disagree": 0, "too_close_to_tell": 2}, "mean_difference": 5.37, "mean_absolute_difference_as_percent_of_the_mean_size": 48.6, "mean_absolute_difference_in_changes_between_members_as_percent_of_their_mean_size": null}, "CCSD(T) against ωB97M-V": {"on_each_member's_sign": {"agree": 2, "disagree": 0, "too_close_to_tell": 1}, "on_each_pair's_order": {"agree": 1, "disagree": 0, "too_close_to_tell": 2}, "mean_difference": 7.0, "mean_absolute_difference_as_percent_of_the_mean_size": 63.4, "mean_absolute_difference_in_changes_between_members_as_percent_of_their_mean_size": null}, "ωB97M-V in C-PCM against ωB97M-V": {"on_each_member's_sign": {"agree": 3, "disagree": 0}, "on_each_pair's_order": {"agree": 0, "disagree": 0, "too_close_to_tell": 3}, "mean_difference": -1.03, "mean_absolute_difference_as_percent_of_the_mean_size": 12.4, "mean_absolute_difference_in_changes_between_members_as_percent_of_their_mean_size": null}}}]}